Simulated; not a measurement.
{"formula": "Ba7In2Se6F8", "space_group": "C2/m", "property": "refractive index and optical absorption", "method": {"name": "r²SCAN by independent particles, moved to HSE06's gap, without excitons, local fields, phonons or spin–orbit coupling", "program": "dft", "known_error": "In our tests on 54 crystals with direct gaps over 1.2 eV, it missed the refractive index measured below the gap by 3% on average, while Abbe numbers were about a quarter too high, and absorption near the edge was often only half the measured."}, "notes": ["The onsets share the error of HSE06's gap. In our tests on 150 semiconductors to which it gave 1 to 4 eV, HSE06 missed the measured gap by 0.3 eV on average, and was up to about 1 eV too narrow in ionic ones.", "The remaining notes are on the crystal's structure and ground state.", "The gap in r²SCAN is typically 20 to 30% too narrow, by our tests."], "structure": {"cell": {"a": 24.162, "b": 4.412, "c": 10.941, "beta": 106.85}, "sites": [["Ba", "2a", 0, 0, 0], ["Ba", "4i", 0.1721, 0, 0.24], ["Ba", "4i", 0.3654, 0, 0.0988], ["Ba", "4i", 0.4578, 0, 0.6457], ["In", "4i", 0.1716, 0, 0.624], ["Se", "4i", 0.0674, 0, 0.6336], ["Se", "4i", 0.2383, 0, 0.8496], ["Se", "4i", 0.3113, 0, 0.4994], ["F", "4i", 0.064, 0, 0.2604], ["F", "4i", 0.113, 0, 0.9968], ["F", "4i", 0.3835, 0, 0.836], ["F", "4i", 0.4766, 0, 0.1203]], "relaxed_in": "r²SCAN", "starting_structure": "a measured one from the Crystallography Open Database"}, "values": {"refractive_index_at_long_wavelengths": 2.12, "electronic_permittivity": 4.47, "refractive_index_at_589_nm": 2.28, "refractive_index_at_589_nm_by_polarisation": {"at 10° from c": 2.25, "at 27° from a": 2.25, "along b": 2.35}, "birefringence_at_long_wavelengths": 0.041, "birefringence_at_589_nm": 0.101, "abbe_number": null, "onset_of_direct_absorption_at_1_per_μm_eV": 2.22, "onset_above_band_gap_eV": 0.05, "onset_of_direct_absorption_at_10_per_μm_eV": 3.82, "direct_absorption_at_589_nm_per_μm": 0, "efficiency_of_an_ideal_solar_cell_0.5_μm_thick_by_direct_absorption_percent": 16.7}, "ground_state": {"method": "r²SCAN", "program": "dft", "energy_above_hull_meV_per_atom": 0, "magnetic_order": "none"}, "notes_on_the_results": {"notes": ["Every transition is moved up by 0.47 eV, which makes the least direct gap 2.17 eV, as in HSE06. That is also its band gap.", "The transition across r²SCAN's least direct gap, at Γ, is weak: its Kane energy 2|p|²/m is 0.60 eV, as a mean over polarisations. The first transition at that point whose mean Kane energy is 1 eV or more lies 0.33 eV higher.", "Some polarisation reaches 1 per μm at 2.18 eV, and at 2.48 eV all of them do, a spread of 0.30 eV. The first polarisation lies along b and the last at 10° from c, 90° apart.", "Up to 9 eV, the mean ε₂, smoothed, has peaks of 1.1 at 2.8 eV and 6.1 at 6.9 eV.", "The mean index rises by 0.1836 from 656 to 486 nm, for an Abbe number of 7.0, which doesn't count, since the crystal absorbs at or near those wavelengths.", "Sunlight (AM1.5G) offers 11.2 mA/cm² above the band gap of 2.17 eV, of which a film 500 nm thick on a mirror, with no reflection at its front, absorbs 9.7. With only the radiative loss of a perfect absorber with that gap, a film's efficiency would be 16.7%."]}, "run_times": {"this_property": ["HSE06 single point with band energies (23 atoms, 25 k-points, bands at 1 k-point): 41 s on 32 vCPUs (AMD EPYC).", "r²SCAN single point with independent-particle optics (23 atoms, 40 k-points, 137 empty bands): 31 min on 4 vCPUs (AMD EPYC).", "r²SCAN single point with independent-particle optics (23 atoms, 40 k-points, 1 k-point for the optics, 75 empty bands): 22 s on 16 vCPUs (AMD EPYC).", "Together these used 2.5 vCPU-hours."]}}